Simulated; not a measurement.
{"property": "capture of carriers at a defect's level", "host": "SiGe, ordered as zinc blende (the real alloy is random)", "formula": "SiGe", "space_group": "F-43m", "defect": "a vacancy of Si next to an interstitial H", "symbol": "v_Si–H_i", "level": "(0/-1)", "series": ["Capture at the levels of v_Si–H_i in SiGe, ordered as zinc blende (the real alloy is random)", "Capture at the (0/-1) level of v_Si in SiGe, ordered as zinc blende (the real alloy is random), alone and with a neighbouring defect", "Capture at the (0/-1) level of H_i in SiGe, ordered as zinc blende (the real alloy is random), alone and with a neighbouring defect"], "method": "Every value is calculated by DFT, and not measured, in our plane-wave PAW DFT code. Each is under its method's name: the screened hybrid HSE06; DD-r²SCAN, which is r²SCAN with a share of 1/ε∞ = 0.081 of unscreened exact exchange; the middle-range hybrid HISS; or plain r²SCAN, whose gap is too narrow. The cell has 216 sites, on r²SCAN's lattice, with a shifted 2×2×2 k-mesh and smooth cutoffs centred on 480 eV (HSE06 and HISS) and 510 eV (DD-r²SCAN and r²SCAN). The defect's runs and the band edges take large frozen cores for Ge. Each charge's start came from a search of many sites, shapes and spins in r²SCAN and HSE06, on an earlier build. HSE06 relaxed those starts. To find two states that a downhill path joins, one charge's structure is then given the other charge and relaxed. Each method relaxed both states at those spins, and followed each along the line through the minima, with closed shells kept unpolarised. Lower electronic states were searched for at both minima's structures, and not at the other points. The points take a looser SCF tolerance than the default, which moved a test's energy by under 0.2 meV. Where the carrier leaves its orbital on the defect, the difference of the two curves is extended as a straight line. Levels have Kumagai and Oba's correction (Phys. Rev. B 89, 195205), and count from that method's own band edges. Cross-sections follow Alkauskas, Yan and Van de Walle (Phys. Rev. B 90, 075202), on each method's anharmonic curves. All take HSE06's electron–phonon coupling with the bands within 26 meV of the edge, uncorrected for the cell's charge, and a point charge's Sommerfeld factor at HSE06's harmonic mean mass. That analysis is by our own code. There is no spin–orbit coupling, dispersion term, vibrational entropy or narrowing of the gap by vibrations.", "lab_check": {"result": "This kind missed most of the marks that were set before it was compared with measurements. Only its levels passed. The figures are HSE06's, mostly for Si, Ge and GaN, and no gate oxide or silicon nitride was checked.", "levels": "Passed in HSE06 and DD-r²SCAN, and missed in the other two. 55 of 57 were found, and missed by 0.13 eV on average (10% of the gap), and by up to 0.67. DD-r²SCAN's missed by 0.13, HISS's by 0.18 and r²SCAN's by 0.28. Differences within a host missed by 0.14 eV, which is 90% of their mean size, though those over 0.2 eV had the right sign in 93% of pairs. The only three in oxides (Ga₂O₃ and ZnO) were all about 0.4 eV too shallow (34 to 71% of their depth). HSE06's gaps of GaN and AlN are 8% too narrow, and the other hybrids' 5 to 16% too wide. Oxides' gaps may be further off.", "relaxation_energies": "Missed. 20 were too large by 0.17 eV on average (53% of the measured mean), as an offset and not a factor, and the other hybrids' were larger still. In GaN about 0.07 eV of that comes from how the measured ones are defined. Changes within a host were good to 28%, and those over 0.1 eV had the right sign in 96% of pairs. Ten phonon energies were 37% too low, largely as they leave out the ions beyond the cell.", "light": "Missed. All 16 energies were too low, by 0.45 eV on average (17%; DD-r²SCAN's missed by 12% and HISS's by 11%) and by up to 1.3 in ZnO, though changes over 0.2 eV within a host all had the right sign. Ten widths in GaN were within 11% on average, but their order was unreliable.", "cross_sections": "Missed badly. 30 of 44 got a value. The 16 that release under three times their relaxation energy were off by a median factor of 10, and by up to 10⁵. The other 14 were off by a median factor of about 6,000, and by up to 10¹⁰ or more, nearly all too low, as were all 7 at attractive centres.", "barriers": "Missed. The cross-sections' own had a value for only 11, which missed by 0.02 eV on average, or as much as their size. Of the 16 classical barriers on the curves, 8 were under 0.1 eV, and the rest were 0.12 to 2.3 eV. So a high barrier or a small cross-section here doesn't show that the real capture is slow."}, "known_error": "A random sample, of 69 levels of 25 defects, was repeated in HSE06 in a cell about twice as large, at one k-point. In gaps over 2 eV the levels moved by 0.3% of the gap on average, the relaxation energies by 1.5% of their mean and the barriers by 5% of theirs. In narrower gaps those were 1.3%, 7% and 27%, the last mostly in a few cases. Cross-sections typically moved under twofold, but at worst by over 10⁵ (in Ge). By the later, fuller set of those repeats, about one in nine distances between the minima, and one in seven Huang–Rhys factors, moved by 10% or more. Searching 26 crossings in all coordinates changed their barriers by about 20% of their mean, and lowered 5 by over 0.1 eV. In a small cell, VASP's HSE06 repeated 172 sums of the two relaxation energies to 0.3% of their mean in the wider gaps, and to 0.5% in the narrower. In one more it ended in another electronic state, and was 55% higher. A barrier that rests on an extended curve is rough. Searching 61 defects again, with three times the random moves, found a lower state at 7 of their 183 stable charges (4%).", "definitions": "Q is the mass-weighted distance along the straight line from the higher charge's minimum (x = 0) to the lower's (x = 1). A charge's relaxation energy is its energy at the other's structure above its own minimum. Its phonon energy is from the cell's curvature along Q about that minimum, and its Huang–Rhys factor counts the phonons in its relaxation. A barrier on the curves is the least classical energy at which the two states meet, with the carrier at its band's edge. Tunnelling or a crossing off the line can make a real activation energy far lower, and a repulsive centre's field adds to it. Marcus's is (released − λ)²/4λ, for the mean relaxation energy λ, where the two are within twofold. A capture is inverted if it releases more than the final charge's relaxation energy. Light's energies are vertical ones, between the level and that band's edge. They're given where they lie in the gap and both charges keep the carrier on the defect, and don't show that it glows. A width is at half height, for a Gaussian. It takes one vibration along the line for all those in the cell, and so is narrower than they would give wherever soft and stiff ones both take part. A cross-section is for direct capture by many phonons alone, into one final structure, and is the coefficient over √(3kT/m), with the density-of-states mass. It leaves out capture through excited or hydrogen-like states, other vibrations, Auger capture and light, so a real one can be far larger. The carrier is taken to be in its band, though many oxides trap holes by themselves. A host's atom between the sites, with an empty site beside it, has sometimes just swung aside by about 1 Å, with its bonds whole. A small v is a vacancy.", "notes_with_values_in_HSE06_unless_they_name_another_method": ["Some of these results are doubtful; see the notes after them."], "band_gap_eV": {"HSE06": 1.09, "DD-r²SCAN": 1.1, "HISS": 1.35, "r²SCAN": 0.77}, "level_above_valence_band_eV": {"HSE06": 0.45, "DD-r²SCAN": 0.41, "HISS": 0.6, "r²SCAN": 0.27}, "distance_between_the_minima_u½Å": {"HSE06": 3.86, "DD-r²SCAN": 3.4, "HISS": 3.82, "r²SCAN": 2.83}, "longest_move_of_an_atom_Å": {"HSE06": 0.22, "DD-r²SCAN": 0.21, "HISS": 0.23, "r²SCAN": 0.18}, "states": [{"charge": 0, "net_spin_μB": 1, "structure_in_HSE06": "One H lies between the sites, with 1 Ge at 1.53 Å. A 4-fold site of Si is empty, 1.04 Å from the H.", "relaxation_energy_eV": {"HSE06": 0.14, "DD-r²SCAN": 0.12, "HISS": 0.1, "r²SCAN": 0.06}, "phonon_energy_meV": {"HSE06": 10, "DD-r²SCAN": 10, "HISS": 10, "r²SCAN": 9}, "Huang_Rhys_factor": {"HSE06": 15.0, "DD-r²SCAN": 12.0, "HISS": 10.0, "r²SCAN": 6.3}}, {"charge": -1, "net_spin_μB": 2, "structure_in_HSE06": "One H lies between the sites, with 1 Ge at 1.53 Å. A 4-fold site of Si is empty, 1.03 Å from the H.", "relaxation_energy_eV": {"HSE06": 0.16, "DD-r²SCAN": 0.13, "HISS": 0.18, "r²SCAN": 0.1}, "phonon_energy_meV": {"HSE06": 10, "DD-r²SCAN": 10, "HISS": 11, "r²SCAN": 10}, "Huang_Rhys_factor": {"HSE06": 16.0, "DD-r²SCAN": 13.0, "HISS": 17.0, "r²SCAN": 9.3}}], "electron_capture": {"reaction": "v_Si–H_i(0) + e⁻ → v_Si–H_i(-1)", "centre": "neutral", "energy_released_eV": {"HSE06": 0.65, "DD-r²SCAN": 0.69, "HISS": 0.76, "r²SCAN": 0.5}, "barrier_rests_on_an_extended_curve_in": "DD-r²SCAN and HISS", "barrier_on_the_curves_eV": {"HSE06": 0.52, "DD-r²SCAN": 0.86, "HISS": 0.69, "r²SCAN": 0.46}, "Marcus's_barrier_eV": {"HSE06": 0.4, "DD-r²SCAN": 0.65, "HISS": 0.68, "r²SCAN": 0.58}, "emitted_light_eV": {"HSE06": 0.48, "DD-r²SCAN": 0.56, "HISS": 0.58, "r²SCAN": 0.4}, "its_width_at_0_K_eV": {"HSE06": 0.09, "DD-r²SCAN": 0.08, "HISS": 0.1, "r²SCAN": 0.07}, "absorbed_light_that_frees_the_carrier_eV": {"HSE06": 0.79, "DD-r²SCAN": 0.81, "HISS": 0.86, "r²SCAN": 0.56}, "doubts_on_the_cross_section": "In HSE06 the capture releases over three times its relaxation energy, where one vibration gives far too little, and other routes usually take over.", "direct_multiphonon_cross_section_at_300_K_cm²": {"HSE06": 7.5e-22, "DD-r²SCAN": "under 1e-24", "HISS": 3.8e-24, "r²SCAN": 3.5e-21}, "in_HSE06": {"coupling_eV_per_u½Å": 0.0048, "coupling_taken_at": "v_Si–H_i(-1)", "Sommerfeld_factor_at_300_K": 1.0, "coefficient_at_300_K_cm³_per_s": 1.5e-14, "cross_section_cm²": {"150 K": "under 1e-24", "450 K": 7.1e-20}, "its_activation_energy_near_300_K_eV": 0.33}}, "hole_capture": {"reaction": "v_Si–H_i(-1) + h⁺ → v_Si–H_i(0)", "centre": "attractive", "energy_released_eV": {"HSE06": 0.45, "DD-r²SCAN": 0.41, "HISS": 0.6, "r²SCAN": 0.27}, "barrier_rests_on_an_extended_curve_in": "HSE06, DD-r²SCAN and HISS", "barrier_on_the_curves_eV": {"HSE06": "0.2 to 0.4, by where the extension begins", "DD-r²SCAN": "0.2 to 0.3, by where the extension begins", "HISS": 0.32, "r²SCAN": "not found, as the level stops moving"}, "Marcus's_barrier_eV": {"HSE06": 0.14, "DD-r²SCAN": 0.16, "HISS": 0.37, "r²SCAN": 0.13}, "emitted_light_eV": {"HSE06": 0.31, "DD-r²SCAN": 0.29, "HISS": 0.49, "r²SCAN": 0.22}, "its_width_at_0_K_eV": {"HSE06": 0.07, "DD-r²SCAN": 0.06, "r²SCAN": 0.03}, "absorbed_light_that_frees_the_carrier_eV": {"HSE06": 0.61, "DD-r²SCAN": 0.54, "HISS": 0.77, "r²SCAN": 0.37}, "doubts_on_the_cross_section": "An attractive centre often captures much faster through its hydrogen-like states.", "direct_multiphonon_cross_section_at_300_K_cm²": {"HISS": 8.7e-18}, "in_HSE06": {"coupling_eV_per_u½Å": 0.013, "coupling_taken_at": "v_Si–H_i(0)", "Sommerfeld_factor_at_300_K": 5.4}}, "agreement_between_methods": {"the_level_lies": {"in the gap's lower half": "HSE06, DD-r²SCAN, HISS and r²SCAN"}, "the_electron's_capture_is": {"inverted": "HSE06, DD-r²SCAN, HISS and r²SCAN"}, "the_hole's_capture_is": {"inverted": "HSE06, DD-r²SCAN, HISS and r²SCAN"}, "range_of_λ_among_the_hybrids_as_percent_of_its_mean": 20}, "atoms_in_HSE06": {"orbital_that_takes_the_carrier": "By Löwdin's projections at x = 0.5 and one k-point, which can make like atoms differ, it has 28% on Ge3 (mostly p) and 18% on Ge2 (mostly p), and 13% on the half of the atoms that is furthest from the defect.", "bonds_and_near_distances_that_change_most_Å_from_0_to_-1": ["Ge2–Ge3 3.220 → 3.507", "Ge2–Ge4 3.742 → 3.509", "Ge3–Ge4 3.742 → 3.510", "Si1–Ge2 2.508 → 2.431", "Ge3–Si2 2.508 → 2.431", "Ge5–Si2 2.467 → 2.419", "Ge6–Si1 2.467 → 2.419", "Ge4–Si4 2.398 → 2.431", "Si3–Ge4 2.398 → 2.431"], "shortest_distances_between_a_vacancy's_neighbours_Å": ["Ge–Ge 3.22 → 3.51 (3.92 in the perfect crystal)", "Ge–Ge 3.74 → 3.51 (3.92 in the perfect crystal)", "Ge–Ge 3.74 → 3.51 (3.92 in the perfect crystal)", "Ge–Ge 3.95 → 3.92 (3.92 in the perfect crystal)", "Ge–Ge 3.95 → 3.92 (3.92 in the perfect crystal)", "Ge–Ge 4.05 → 3.92 (3.92 in the perfect crystal)"], "columns": "atom | place at x = 0, in Å from the defect's middle | move to x = 1, in Å | moments at x = 0 and 1, in μB", "nearest_atoms": ["H1 | 0.35 -0.27 0.27 | -0.11 -0.05 0.05 | 0.01 0.03", "Ge1 | 1.16 -1.20 1.20 | -0.03 -0.01 0.01 | 0.01 0.01", "Ge2 | -1.76 1.44 0.84 | 0.12 0.12 0.08 | 0.03 0.30", "Ge3 | -1.76 -0.84 -1.44 | 0.12 -0.08 -0.12 | 0.03 0.30", "Ge4 | 1.01 1.67 -1.67 | -0.17 -0.11 0.11 | 0.43 0.30", "Si1 | -0.37 2.89 2.34 | -0.01 0.10 0.09 | 0.00 0.06", "Si2 | -0.37 -2.34 -2.89 | -0.01 -0.09 -0.10 | 0.00 0.06", "Si3 | 2.42 3.03 -0.28 | -0.07 -0.04 -0.01 | 0.05 0.06", "Si4 | 2.42 0.28 -3.03 | -0.07 0.01 0.04 | 0.05 0.06", "Ge5 | -1.72 -3.80 -4.34 | 0.00 -0.06 -0.06 | 0.00 0.03", "Ge6 | -1.72 4.34 3.80 | 0.00 0.06 0.06 | 0.00 0.03"]}, "curves_in_HSE06": {"columns": "x | Q in u½Å | the cell's energy in eV above its own minimum, of v_Si–H_i(0) | of v_Si–H_i(-1). Brackets mark a point that the curve leaves out, as one charge's electrons are changing their state there or before it, and a dash one that wasn't obtained.", "points": ["-3.26 | -12.61 | 2.680 | (3.404)", "-2.54 | -9.83 | 1.447 | (2.287)", "-1.77 | -6.84 | 0.635 | 1.320", "-0.94 | -3.64 | 0.163 | 0.619", "0.00 | 0.00 | 0.000 | 0.163", "0.25 | 0.97 | 0.010 | 0.093", "0.50 | 1.93 | 0.039 | 0.042", "0.75 | 2.90 | 0.084 | 0.011", "1.00 | 3.86 | 0.141 | 0.000", "1.90 | 7.35 | (0.260) | 0.167", "2.68 | 10.35 | – | 0.624", "3.46 | 13.37 | – | 1.407", "4.29 | 16.57 | – | 2.607"]}, "host_crystal": {"primitive_cell_Å": ["2.7734 -2.7734 0.0000", "-2.7734 0.0000 -2.7734", "2.7734 2.7734 0.0000"], "supercell_matrix": [[3, 6, 3], [3, 0, 3], [3, 0, -3]], "nearest_image_Å": 16.6, "means_over_directions_in_HSE06": {"optical_permittivity": 12.37, "static_permittivity": 12.4}, "masses_of_one_band_and_valley_in_HSE06": {"electron": {"density_of_states": 0.33, "harmonic_mean": 0.26}, "hole": {"density_of_states": 0.46, "harmonic_mean": 0.16}}}, "notes_on_the_results": {"notes_with_values_in_HSE06_unless_they_name_another_method": ["v_Si–H_i(-1) has parallel spins that are shared among several atoms, which a hybrid's single determinant may favour too much.", "In the search for starts v_Si–H_i(-1) had another spin within 0.1 eV, so its spin is undecided.", "In HISS the carrier changes its orbital on the defect between the minima. The curves keep to one orbital, so barriers beyond that change are less sure.", "In r²SCAN the level stops moving along the line before it reaches the valence band. An excited state, which an extended curve may follow, or other motions could still take it there, so this doesn't show that holes are captured slowly."]}, "run_times": ["HSE06 relaxation and search for lower electronic states in our DFT code, 3 runs (216 atoms): 52 to 65 s each on one H100.", "HSE06 in our DFT code: both charges' relaxations, the points of both curves, and the searches for lower electronic states (216 atoms): 707 s on one H100.", "HSE06 relaxation of the perfect supercell, and band edges in the primitive cell, in our DFT code (216 atoms): 21 s on one H200.", "HSE06 electron–phonon couplings with the band edges in our DFT code (216 atoms): 777 s on one H100.", "DD-r²SCAN in our DFT code: both charges' relaxations, the points of both curves, and the searches for lower electronic states (216 atoms): 1,053 s on one H100.", "DD-r²SCAN relaxation of the perfect supercell, and band edges in the primitive cell, in our DFT code (216 atoms): 23 s on one H200.", "HISS in our DFT code: both charges' relaxations, the points of both curves, and the searches for lower electronic states (216 atoms): 717 s on one H100.", "HISS relaxation of the perfect supercell, and band edges in the primitive cell, in our DFT code (216 atoms): 36 s on one H200.", "r²SCAN in our DFT code: both charges' relaxations, the points of both curves, and the searches for lower electronic states (216 atoms): 6,022 s on 32 vCPUs (AMD EPYC 9755).", "r²SCAN relaxation of the perfect supercell, and band edges in the primitive cell, in our DFT code (216 atoms): 63 s on 32 vCPUs (AMD EPYC)."]}